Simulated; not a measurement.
{"subject": "Diffusion of one H adatom on bare TiN(111), ending in Ti", "series": ["Adatoms on bare TiN(111), ending in Ti, in which the adatom changes", "H adatoms on bare faces of compounds and semiconductors, in which the substrate changes"], "substrate": "The cell has Ti₄₈N₃₆O₁₂ and one adatom, in 10.35 × 10.35 Å at 120°, and is 23.7 Å high. The slab was cut from the bulk crystal, with 7 atomic layers, of which 4 are Ti. The lowest 3 are held at the bulk's places. A held layer of O covers its back. Its lattice constants are r²SCAN+rVV10's. This slab's lowest state is magnetic in r²SCAN+rVV10, and more weakly so in RPBE, which wasn't checked against a measurement. In rev-vdW-DF2 the slab's moments of over 0.3 μB are all parallel. The clean slab was relaxed in each semilocal method, also from one random shake, which found nothing lower by over 0.02 eV.", "method": {"rev-vdW-DF2": "Plane-wave PAW in the DFT code, with a cutoff of 510 eV (the middle of a smooth one), 3 × 3 k-points centred on Γ, Gaussian smearing of 0.15 eV extrapolated to zero, and a dipole correction. Spin is collinear, with a free moment. Each site and saddle is converged to 0.03 eV/Å on DFT's own forces, and each saddle's DFT curvature along its path is negative or nearly zero, unless a doubt says otherwise. Forces had an SCF tolerance of 1e-6 eV an atom, which is looser than the default. Each energy had the default, and the program's search for lower electronic states. In a magnetic slab that search keeps the order of the slab's moments.", "r²SCAN+rVV10": "Converged in the same way in the same cell, with a cutoff of 570 eV. Its points began at rev-vdW-DF2's, and it had no search of its own for other sites or paths.", "RPBE": "Converged in the same way in the same cell, with a cutoff of 510 eV. Its points began at rev-vdW-DF2's, and it had no search of its own for other sites or paths.", "search": "The learned potential PET-MAD-S v1.6.0, corrected to this case's 12 rev-vdW-DF2 points, proposed the structures. From 6 unlike places it found 2 sites and traced 2 paths between sites. Exchange with the surface's atoms isn't covered. Every energy here is DFT's, but which sites a saddle joins, and the stability of each point in other directions, rest on that corrected potential.", "left_out": "The energies have no zero-point or thermal part, and no spin–orbit coupling. The cell is neutral, and the surface has no defects but those named."}, "known_errors": ["Against 87 measured barriers on flat faces, mostly of metals, r²SCAN+rVV10's median error is 26% (0.08 eV), more often too high than too low, which misses our mark of 20%. Between cases that share an adatom or a substrate and differ by over 0.1 eV, it has the right order in 169 of 186 pairs, with a mean error of 47% of the mean difference. The measurements have errors too, and those of different laboratories sometimes differ severalfold. Only 9 of them aren't on metals (Ge(001), Si(001), TiO2(110), graphene), and there the median error is 31% (0.09 eV), or 26% in PBEsol.", "Against 26 measured adsorption energies of metal atoms, nearly all on metals, r²SCAN+rVV10's median error is 26% (0.53 eV; always guessing the measured median gives 15%), and it binds too strongly in 21. That misses our mark of 10%.", "A harder search from other starts, begun on another potential, was made for 19 random cases of this sort (4 slower ones, on the less symmetric faces above all, had not ended, and may do worse). It changed 1 of 18 barriers by over 0.03 eV (+0.12 eV), and 3 more had a value in only one of the searches. Rearranged structures are only met by chance, and it met one over 0.1 eV below the usual search's lowest in 4 of those cases. In one its lowest site was 0.1 eV (3%) lower.", "Thicker or wider slabs of this sort weren't tried with an adatom."], "meanings": "An adsorption energy is from the clean slab and the free atom, and is negative where the atom binds. A barrier for hopping is the highest saddle on the lowest route that was found from the adatom's lowest site to a copy of it, less that site's energy. A structure counts as rearranged, and not as a site, if an atom of the slab has left its place, or if the adatom lies over 2 Å below where it would touch the slab from above (by covalent radii).", "doubts": ["Some of these results are doubtful; see the notes after them."], "energies_eV": {"barrier for hopping, in the easiest direction": {"rev-vdW-DF2": 0.396, "r²SCAN+rVV10": 0.395, "RPBE": 0.361}, "adsorption energy": {"rev-vdW-DF2": -3.778, "r²SCAN+rVV10": -3.714, "RPBE": -3.447}}, "agreement_between_methods": ["The barrier for hopping spans 0.035 eV among these 3 methods, or 9% of their mean size.", "The adsorption energy spans 0.331 eV among these 3 methods, or 9% of their mean size.", "They agree on the sign of each energy that more than one of them gives."], "rates_per_second": {"about": "At 25, 100, 250 and 400 °C, for crossing one copy of that saddle from the site that its barrier counts from, by transition-state theory with no tunnelling or recrossing. Every method takes rev-vdW-DF2's prefactors, which treat the adatom alone, on a held slab, as a quantum harmonic oscillator. The prefactors haven't been checked against measurements, and an error of 0.1 eV in a barrier changes a rate 49-fold at 25 °C and 5.6-fold at 400 °C.", "hopping, in the easiest direction": {"prefactor": "3.3e13, 2.9e13, 2.6e13, 2.5e13 (from vibrations of 30.0, 31.0 and 31.0 THz at the site, and 34.4 and 36.6 THz across the saddle)", "rev-vdW-DF2": "6.8e6, 1.3e8, 3.9e9, 2.7e10", "r²SCAN+rVV10": "7.0e6, 1.3e8, 4.0e9, 2.7e10", "RPBE": "2.6e7, 3.9e8, 8.6e9, 4.9e10", "fastest_over_slowest": "3.9, 3, 2.2, 1.8"}}, "routes_in_rev-vdW-DF2": {"barrier for hopping, in the easiest direction": "Routes of this height span the whole plane. On the corrected potential one of them has 2 moves, of 1.7 and 1.7 Å, and advances by (2.6, -1.5) Å."}, "sites_and_saddles_in_rev-vdW-DF2": {"lowest site": {"nearest_neighbours_A": "3 Ti at 1.98", "height_over_the_clean_slab's_outermost_atom_A": 1.0, "most_displaced_atom_of_the_slab": "Ti, by 0.02 Å", "adatom's_Bader_charge_e": -0.68, "adatom's_Hirshfeld_moment_muB_along_the_top_layer's": 0.02, "change_in_the_work_function_eV": -0.01, "atoms_around_the_adatom_A": "H 0.00 0.00 0.00; Ti -1.71 0.00 -1.00; Ti 0.85 1.48 -1.00; Ti 0.85 -1.48 -1.00; N -0.86 -1.50 -2.11; N -0.86 1.50 -2.11; N 1.73 0.00 -2.11; Ti 0.00 0.00 -3.35; Ti -1.73 -2.99 -1.00; Ti 3.46 0.00 -1.00; Ti -1.73 2.99 -1.00; N -3.46 0.00 -2.11; N 1.73 -3.00 -2.11; N 1.73 3.00 -2.11"}, "saddle of the hop": {"energy_over_the_lowest_site_eV": 0.396, "nearest_neighbours_A": "2 Ti at 1.92", "height_over_the_clean_slab's_outermost_atom_A": 1.22, "most_displaced_atom_of_the_slab": "N, by 0.05 Å", "adatom's_Bader_charge_e": -0.64, "adatom's_Hirshfeld_moment_muB_along_the_top_layer's": 0.02, "change_in_the_work_function_eV": 0.0, "adatom's_rough_share_of_the_motion_along_the_path": 0.97, "atoms_around_the_adatom_A": "H 0.00 0.00 0.00; Ti -1.17 0.90 -1.23; Ti 1.36 -0.56 -1.23; N -0.34 -0.58 -2.38; Ti -1.18 -2.05 -1.21; Ti 1.40 2.42 -1.22; N -0.33 2.41 -2.33; N 2.25 0.92 -2.33; Ti 0.54 0.93 -3.57; N -2.93 0.91 -2.33; N 2.25 -2.08 -2.33; Ti -3.78 -0.58 -1.23; Ti 1.39 -3.57 -1.23; Ti -2.07 -0.57 -3.57; Ti 0.54 -2.08 -3.57"}, "other site 1": {"energy_over_the_lowest_site_eV": 0.284, "nearest_neighbours_A": "3 Ti at 2.04", "height_over_the_clean_slab's_outermost_atom_A": 1.17, "most_displaced_atom_of_the_slab": "N, by 0.08 Å", "adatom's_Bader_charge_e": -0.61, "adatom's_Hirshfeld_moment_muB_along_the_top_layer's": 0.02, "change_in_the_work_function_eV": 0.0, "atoms_around_the_adatom_A": "H 0.00 0.00 0.00; Ti -0.84 -1.45 -1.16; Ti 1.68 0.00 -1.16; Ti -0.84 1.45 -1.16; N 0.00 0.00 -2.36; Ti 1.73 -2.99 -1.17; Ti -3.46 0.00 -1.17; Ti 1.73 2.99 -1.17; N 0.00 -2.98 -2.27; N 2.58 -1.49 -2.27; N -2.58 -1.49 -2.27; N 2.58 1.49 -2.27; N -2.58 1.49 -2.27; N 0.00 2.98 -2.27; Ti 0.87 -1.50 -3.52; Ti -1.74 0.00 -3.52; Ti 0.87 1.51 -3.52"}}, "clean_surface": {"work_function_eV": {"rev-vdW-DF2": 4.71, "r²SCAN+rVV10": 4.57, "RPBE": 4.34}, "top_layer's_d_band_centre_from_the_Fermi_level_eV": {"rev-vdW-DF2": {"Ti": 1.06}}, "largest_Hirshfeld_moment_of_an_atom_muB": {"rev-vdW-DF2": 0.62, "r²SCAN+rVV10": 0.79, "RPBE": 0.7}}, "free_atom": {"moment_muB": {"rev-vdW-DF2": 1.0, "r²SCAN+rVV10": 1.0, "RPBE": 1.0}}, "notes_on_the_results": {"doubts": ["For the lowest site, saddle of the hop and other site 1, the program warned in rev-vdW-DF2 that it couldn't confirm the electronic state as the lowest.", "For the lowest site and other site 1, the program warned in r²SCAN+rVV10 that it couldn't confirm the electronic state as the lowest.", "For the saddle of the hop and other site 1, the program warned in RPBE that it couldn't confirm the electronic state as the lowest."]}, "run_times": ["r²SCAN+rVV10 relaxation of a clean slab (96 atoms): 1,383 s on 16 vCPUs (AMD EPYC).", "rev-vdW-DF2 relaxation of a clean slab, 2 runs (96 atoms): 55 to 459 s each on 16 vCPUs (AMD EPYC).", "search for sites and paths on the learned potential PET-MAD-S v1.6.0 (97 atoms): 127 s on 8 vCPUs (AMD EPYC).", "rev-vdW-DF2 single points that steer the search in the DFT code, 2 runs (97 atoms): 211 to 751 s each on 16 vCPUs (AMD EPYC, Intel Xeon).", "search for sites and paths on the learned potential PET-MAD-S v1.6.0, corrected to the DFT points so far, 3 runs (97 atoms): 123 to 260 s each on 8 vCPUs (AMD EPYC).", "rev-vdW-DF2 points that settle a minimum, and its search for lower states, in the DFT code, 2 runs (97 atoms): 1,154 to 1,419 s each on 16 vCPUs (AMD EPYC 9755, Intel Xeon 6975P-C).", "rev-vdW-DF2 points that settle a saddle, and its search for lower states, in the DFT code (97 atoms): 2,159 s on 16 vCPUs (AMD EPYC 9755).", "rev-vdW-DF2 single point of a clean slab, with the search for lower states, in the DFT code (96 atoms): 538 s on 16 vCPUs (AMD EPYC).", "rev-vdW-DF2 states of a free atom in the DFT code (1 atoms): 23 s on 8 vCPUs (AMD EPYC).", "rev-vdW-DF2 single points for the adatom's vibrations in the DFT code, 2 runs (97 atoms): 562 to 1,041 s each on 16 vCPUs (Intel Xeon).", "r²SCAN+rVV10 single point of a clean slab, with the search for lower states, in the DFT code (96 atoms): 1,180 s on 16 vCPUs (AMD EPYC).", "r²SCAN+rVV10 states of a free atom in the DFT code (1 atoms): 39 s on 8 vCPUs (AMD EPYC).", "r²SCAN+rVV10 points that settle a minimum, and its search for lower states, in the DFT code, 2 runs (97 atoms): 2,092 to 2,330 s each on 32 vCPUs (AMD EPYC 9755).", "r²SCAN+rVV10 points that settle a saddle, and its search for lower states, in the DFT code (97 atoms): 2,715 s on 32 vCPUs (AMD EPYC 9755).", "RPBE relaxation of a clean slab, 2 runs (96 atoms): 45 to 466 s each on 16 vCPUs (AMD EPYC).", "RPBE single point of a clean slab, with the search for lower states, in the DFT code (96 atoms): 516 s on 16 vCPUs (AMD EPYC).", "RPBE states of a free atom in the DFT code (1 atoms): 10 s on 8 vCPUs (AMD EPYC).", "RPBE points that settle a minimum, and its search for lower states, in the DFT code, 2 runs (97 atoms): 783 to 1,046 s each on 16 vCPUs (AMD EPYC, Intel Xeon 6975P-C).", "RPBE points that settle a saddle, and its search for lower states, in the DFT code (97 atoms): 686 s on 16 vCPUs (AMD EPYC)."]}